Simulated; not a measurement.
{"formula": "LaBiS3", "space_group": "P2_1/m", "property": "Bader charges", "method": {"name": "r²SCAN+rVV10, with Bader's analysis of the density", "program": "our DFT code", "known_error": "In our tests on over 100 crystals, our DFT code's and VASP's mean charges of an element differed by 0.01 e in the median, and by about 0.3 e at most, in perchlorates, where our DFT code's match a calculation with all the electrons."}, "notes": ["Sites are numbered by element in the order of the structure's list, and are given only where an element's atoms differ by 0.05 e or more.", "A Bader charge is not an oxidation state: in a salt it's usually smaller, and in an alloy it also counts how the atoms share the space.", "Our own script averages the atoms' charges, and gives any maximum of the density on a bond between two like atoms of a non-metal or metalloid to those atoms.", "The values leave out spin–orbit coupling.", "The remaining notes are on the crystal's structure and ground state.", "Without spin–orbit coupling, the gap in r²SCAN+rVV10 of a compound of Pb, Bi or Po can be far wider than the real one, as it is in PbTe and Bi₂Te₃.", "With spin–orbit coupling a gap in r²SCAN+rVV10 is usually too narrow, so it needn't be nearer the real one than the gap without."], "caution": "The crystal's structure or ground state is in some doubt; see the notes after the results.", "values": {"mean_charges_e": {"La": 1.92, "Bi": 1.38, "S": -1.1}, "charges_of_unlike_sites_e": {"S1": -1.04, "S2": -1.16, "S3": -1.1, "S4": -0.94, "S5": -1.03, "S6": -1.23, "S7": -1.11, "S8": -1.01, "S9": -1.17, "S10": -1.19, "S11": -1.1, "S12": -1.14}, "mean_basin_volumes_Å3": {"La": 20.7, "Bi": 21.8, "S": 27.1}}, "structure": {"cell": {"a": 11.277, "b": 4.037, "c": 22.268, "beta": 102.66}, "sites": [["La", "2e", 0.0904, 0.25, 0.3647], ["La", "2e", 0.1973, 0.25, 0.036], ["La", "2e", 0.3106, 0.25, 0.233], ["La", "2e", 0.6901, 0.25, 0.2635], ["Bi", "2e", 0.0288, 0.25, 0.851], ["Bi", "2e", 0.1738, 0.25, 0.5558], ["Bi", "2e", 0.4444, 0.25, 0.9163], ["Bi", "2e", 0.5339, 0.25, 0.5877], ["S", "2e", 0.0433, 0.25, 0.2305], ["S", "2e", 0.1225, 0.25, 0.6689], ["S", "2e", 0.2534, 0.25, 0.8184], ["S", "2e", 0.3611, 0.25, 0.4625], ["S", "2e", 0.4574, 0.25, 0.1361], ["S", "2e", 0.4967, 0.25, 0.7261], ["S", "2e", 0.6535, 0.25, 0.0096], ["S", "2e", 0.6645, 0.25, 0.3962], ["S", "2e", 0.7509, 0.25, 0.6753], ["S", "2e", 0.7911, 0.25, 0.8633], ["S", "2e", 0.9131, 0.25, 0.5414], ["S", "2e", 0.9481, 0.25, 0.0518]], "relaxed_in": "r²SCAN+rVV10", "starting_structure": "a guess, made by putting other elements into another crystal's structure, and relaxing or resizing it with learned potentials"}, "ground_state": {"method": "r²SCAN+rVV10", "program": "our DFT code", "energy_above_hull_meV_per_atom": 0, "magnetic_order": "none"}, "notes_on_the_results": {"notes": ["The remaining notes are on the crystal's structure and ground state.", "Learned potentials relaxed some other structures of this formula and put them higher, and DFT didn't calculate them, so one may still be lower.", "The ground state's band edges weren't searched for again with spin–orbit coupling, so its gap with that may be too wide."]}, "run_times": {"this_property": ["Our DFT code, r²SCAN+rVV10 single point with Bader charges (40 atoms, 48 k-points): 48 s on 16 vCPUs (AMD EPYC)."]}}